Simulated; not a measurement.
{"formula": "Cs3K3HgF8", "space_group": "R-3m", "property": "effective masses", "method": {"name": "r²SCAN without spin–orbit coupling or phonons, as the bare bands' conductivity masses, averaged over each edge's carriers at 300 K", "program": "The DFT code and BoltzTraP2 26.3.1", "known_error": "We have no test on bands as narrow as its holes', whose masses depend strongly on the functional, and whose real carriers often hop as small polarons, while in our tests the electrons' masses of 12 semiconductors were 8% off HSE06's."}, "notes": ["A carrier's mass is the harmonic mean over directions.", "The distance to the next band is the least at one k-point, among the states within 0.1 eV of the edge.", "A density-of-states mass gives the effective density of states at 300 K, and can lie under the conductivity mass where a band isn't parabolic.", "Spin–orbit coupling on its heavy atoms can change the masses markedly.", "Values are capped at 50 mₑ. A heavier mass is only rough, and the interpolation's noise can make it far too light.", "Coordinates of k are in the reciprocal axes of the conventional cell.", "The remaining notes are on the crystal's structure and ground state.", "The gap of a halide in r²SCAN is typically 25 to 35% too narrow, by our tests.", "With spin–orbit coupling a gap in r²SCAN is usually too narrow, so it needn't be nearer the real one than the gap without."], "values": {"electron_mass_mₑ": 0.91, "electron_masses_by_direction_mₑ": {"in the ab plane": 0.93, "along c": 0.88}, "electron_density_of_states_mass_mₑ": 0.88, "effective_density_of_conduction_states_at_300_K_per_cm3": 2.1e+19, "conduction_bottom_at": "Γ", "distance_to_the_next_conduction_band_eV": 1.97, "hole_mass_mₑ": "over 50", "hole_masses_by_direction_mₑ": {"in the ab plane": "over 50", "along c": "over 50"}, "hole_density_of_states_mass_mₑ": 33, "effective_density_of_valence_states_at_300_K_per_cm3": 4.8e+21, "valence_top_at": "zone-boundary point k = (0, 0, 1.5)", "distance_to_the_next_valence_band_eV": 0.0}, "structure": {"cell": {"a": 7.767, "c": 20.067}, "sites": [["Cs", "9d", 0.5, 0, 0.5], ["K", "9e", 0.5, 0, 0], ["Hg", "3a", 0, 0, 0], ["F", "6c", 0, 0, 0.2614], ["F", "18h", 0.1462, 0.8538, 0.0633]], "relaxed_in": "r²SCAN", "starting_structure": "a calculated one from the Alexandria database"}, "ground_state": {"method": "r²SCAN", "program": "dft", "energy_above_hull_meV_per_atom": 37, "magnetic_order": "none"}, "notes_on_the_results": {"notes": ["Holes, whose edge lies at the zone-boundary point k = (0, 0, 1.5): 69 mₑ in the ab plane and 91 along c, with a harmonic mean of 75. Their density-of-states mass, with all bands and valleys, is 33.0 mₑ. Two bands meet at the edge, to within 5 meV."]}, "run_times": {"this_property": ["r²SCAN single point with band energies, 2 runs (15 atoms, 3×3×3 k-mesh): 12 s (bands at 24 k-points) and 19 s (bands at 26 k-points) on 4 vCPUs (Intel Xeon).", "r²SCAN single point with band energies, 3 runs (15 atoms, 3×3×3 k-mesh): from 9 s (bands at 69 k-points) to 41 s (bands at 320 k-points) on 16 vCPUs (Intel Xeon), summing to 86 s.", "BoltzTraP2, band interpolation and Boltzmann transport (15 atoms, 3 bands, 79 irreducible k-points): 4 s on 4 vCPUs (AMD EPYC).", "Together these used 25 vCPU-minutes."]}}